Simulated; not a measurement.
{"formula": "Ba2Ni(BO3)2", "space_group": "C2/m", "property": "magnetic ground state among collinear orders", "method": {"name": "r²SCAN+U (U = 2.4 eV on Ni)", "program": "dft", "known_error": "On oxides and halides with a U in our tests, it told rightly whether a magnet has a net moment or is an antiferromagnet in 158 of 184, missed measured ordered moments by 0.3 μB on average, and gave an order to 10 of 11 that really have none. Its competing phases and elements may have used any of our builds. Put on one zero, their energies agreed within 0.13 meV per atom in nine of ten, but about one magnetic run in fifty ended in another state."}, "notes": ["The moments are spins alone, and a site's is that within a sphere whose radius is about 0.4 of its atom's shortest bond.", "In our tests on oxides of divalent Mn or Ni, the gap in r²SCAN with a U was mostly too narrow, by up to 1.8 eV."], "caution": "Some of these results are doubtful; see the notes after them.", "values": {"magnetic_order": "antiferromagnetic", "kind_of_order_is_decided_in_this_method": true, "net_moment_μB_per_formula_unit": 0.0, "site_moments_μB": {"Ni": [1.75, -1.75]}, "list_of_orders": [{"order": "the ground state's order (spins opposed in all of the Ni–Ni pairs at 5.30 Å, half at 5.36 Å and all at 6.24 Å)", "energy_meV_per_magnetic_atom": -6.0}, {"order": "spins opposed in all of the Ni–Ni pairs at 5.30 Å, half at 5.36 Å and none at 6.24 Å", "energy_meV_per_magnetic_atom": -5.6}, {"order": "spins opposed in none of the Ni–Ni pairs at 5.30 Å, all at 5.36 Å and all at 6.24 Å", "energy_meV_per_magnetic_atom": -2.9}, {"order": "spins opposed in none of the Ni–Ni pairs at 5.30 Å, all at 5.36 Å and none at 6.24 Å", "energy_meV_per_magnetic_atom": -2.8}, {"order": "parallel spins", "energy_meV_per_magnetic_atom": 0}]}, "structure": {"cell": {"a": 9.321, "b": 5.301, "c": 6.242, "beta": 117.97}, "sites": [["Ba", "4i", 0.218, 0, 0.6741], ["Ni", "2a", 0, 0, 0], ["B", "4i", 0.4189, 0, 0.2271], ["O", "4i", 0.2631, 0, 0.2012], ["O", "8j", -0.002, 0.2741, 0.2409]], "relaxed_in": "r²SCAN+U (U = 2.4 eV on Ni)", "starting_structure": "a calculated one from the Open Quantum Materials Database"}, "ground_state": {"method": "r²SCAN+U", "program": "dft", "energy_above_hull_meV_per_atom": 5}, "notes_on_the_results": {"notes": ["By their coarse meshes of k-points, the list's energies can be several meV off.", "Spins are opposed in all of the Ni–Ni pairs at 5.30 Å and in half at 5.36 Å. The spins form alternating (1 1 −1) layers, 4.0 Å apart.", "This is the lowest state found from seven collinear starts. The list's distances and energies, per Ni, are from rougher runs with fewer k-points, on the structure relaxed from parallel spins. With the full k-points, and relaxed only where that promised a gain, this state lies 6.0 meV per Ni below parallel spins. Relaxing this order promised next to no gain, so its structure is the one to which the parallel start relaxed. The list leaves out further states, from −0.5 up."]}}